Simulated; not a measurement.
{"formula": "KBa2Ga2F11", "space_group": "I4/mmm", "property": "Bader charges", "method": {"name": "r²SCAN, with Bader's analysis of the density", "program": "our DFT code", "known_error": "In our tests on over 100 crystals, our DFT code's and VASP's mean charges of an element differed by 0.01 e in the median, and by about 0.3 e at most, in perchlorates, where our DFT code's match a calculation with all the electrons."}, "notes": ["A Bader charge is not an oxidation state: in a salt it's usually smaller, and in an alloy it also counts how the atoms share the space.", "Our own script averages the atoms' charges, and gives any maximum of the density on a bond between two like atoms of a non-metal or metalloid to those atoms.", "The remaining notes are on the crystal's structure and ground state.", "The gap of a halide in r²SCAN is typically 25 to 35% too narrow, by our tests."], "structure": {"cell": {"a": 5.84, "c": 15.295}, "sites": [["K", "2a", 0, 0, 0], ["Ba", "4d", 0, 0.5, 0.25], ["Ga", "4e", 0, 0, 0.3785], ["F", "2b", 0, 0, 0.5], ["F", "4e", 0, 0, 0.2525], ["F", "16m", 0.228, 0.228, 0.3708]], "relaxed_in": "r²SCAN", "starting_structure": "a calculated one, made by putting other elements into a structure from the Materials Project or the Crystallography Open Database and relaxing it with the learned potential PET-OMat"}, "values": {"mean_charges_e": {"K": 0.94, "Ba": 1.74, "Ga": 2.18, "F": -0.8}, "mean_basin_volumes_Å3": {"K": 22.7, "Ba": 22.3, "Ga": 6.4, "F": 15.1}}, "ground_state": {"method": "r²SCAN", "program": "our DFT code", "energy_above_hull_meV_per_atom": 11, "magnetic_order": "none"}, "notes_on_the_results": {"notes": ["The basins leave out 6% of the cell, where the density is under 0.001 electrons per bohr³."]}, "run_times": {"this_property": ["Our DFT code, r²SCAN single point with Bader charges (16 atoms, 147 k-points): 17 s on 4 vCPUs (Intel Xeon)."]}}